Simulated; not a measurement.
{"formula": "MnNiZnGa", "space_group": "F-43m", "property": "Bader charges", "method": {"name": "r²SCAN, with Bader's analysis of the density", "program": "our DFT code", "known_error": "In our tests on over 100 crystals, our DFT code's and VASP's mean charges of an element differed by 0.01 e in the median, and by about 0.3 e at most, in perchlorates, where our DFT code's match a calculation with all the electrons."}, "notes": ["A Bader charge is not an oxidation state: in a salt it's usually smaller, and in an alloy it also counts how the atoms share the space.", "Our own script averages the atoms' charges, and gives any maximum of the density on a bond between two like atoms of a non-metal or metalloid to those atoms.", "Electrons between the atoms, as in an electride, count as an atom's unless the density has a maximum there.", "The remaining notes are on the crystal's structure and ground state.", "r²SCAN can give a metal moments that are too large, or that the real one lacks, and can choose the wrong order."], "structure": {"cell": {"a": 5.916}, "sites": [["Mn", "4a", 0, 0, 0], ["Ni", "4b", 0.5, 0.5, 0.5], ["Zn", "4c", 0.25, 0.25, 0.25], ["Ga", "4d", 0.75, 0.75, 0.75]], "relaxed_in": "r²SCAN", "starting_structure": "a calculated one from the Open Quantum Materials Database"}, "values": {"mean_charges_e": {"Mn": 0.51, "Ni": -0.41, "Zn": 0.01, "Ga": -0.12}, "mean_basin_volumes_Å3": {"Mn": 11.7, "Ni": 13.3, "Zn": 12.6, "Ga": 14.2}}, "ground_state": {"method": "r²SCAN", "program": "our DFT code", "energy_above_hull_meV_per_atom": 64, "magnetic_order": "ferromagnetic"}, "run_times": {"this_property": ["Our DFT code, r²SCAN single point with Bader charges (4 atoms, 16×16×16 k-mesh, spin-polarised): 78 s on 4 vCPUs (Intel Xeon)."]}}